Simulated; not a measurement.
{"title": "XeF₂ breaking its Xe–F bond, on bare diamond(100), with symmetric dimers (2×1)", "sort": "an etchant's dissociation", "process": "chemical etching, by neutral molecules or atoms in a vacuum, with no ions, light or solvent", "equation": "the surface + XeF₂(g) → F (on 1 C) + XeF (on 1 C)", "notation": "A star marks an atom that is bound to the rest of the solid, a dot a dangling bond, and (g) one molecule or atom in the gas.", "surface": "bare diamond(100), with symmetric dimers (2×1).", "molecules": ["XeF₂, xenon difluoride"], "series": [{"series": "A molecule breaks one of its bonds on a bare surface (the surface: bare diamond(100), with symmetric dimers (2×1))", "what_changes": "the etchant", "here": "XeF₂"}, {"series": "A molecule breaks one of its bonds on a bare surface (the etchant: XeF₂)", "what_changes": "the surface and its site", "here": "bare diamond(100), with symmetric dimers (2×1)"}], "method": {"slab": "The slab was cut from the bulk crystal, with 8 atomic layers and a back of H-ended dimers. The lowest 3 layers and their H are held. For this record DFT relaxed all but the 64 held atoms of the slab's 144 (C₁₂₈H₁₆), in a periodic cell of 10.06 by 10.06 Å at 90° (1.01 nm²) that is 25 Å high. The cell's sides and the held atoms' places were set beforehand, with our DFT code, another plane-wave PAW code.", "dft": "Plane-wave PAW DFT in VASP 6.6.1, with a cutoff of 500 eV, a 2×2 mesh of k-points shifted from Γ by 0.5 and 0.5 of a step, Gaussian smearing of 0.01 eV and a dipole correction. Each gas is one molecule in a box, at the same cutoff. The PAW datasets are VASP's C_GW_new, F_GW_new, H_GW and Xe_GW, whose projectors are applied in real space on slabs. Structures were converged on r²SCAN+rVV10's own forces, to 0.03 eV/Å unless a doubt says otherwise, by our optimiser, in which a learned potential only chooses the next point. Each energy is then a single point from a fresh start, with its total moment held at a whole number. Where a closed shell on a slab had orbitals that polarise easily, or a narrow gap, a start with opposed moments was tried too, and a triplet if that won, if the gap was narrow or, in r²SCAN+rVV10, if one atom had filled and empty levels close together. A molecule with a small gap was tried at other total moments. Other methods began from r²SCAN+rVV10's moments, and on a slab kept an open shell's total. The lowest state is given, and that search can miss a lower one. The values in HSE06-D3(BJ), rev-vdW-DF2 and RPBE are such single points on r²SCAN+rVV10's structures, and not those methods' own minima or saddles. RPBE has no dispersion term, so can put a state that dispersion binds, as it does a large adsorbed molecule, far too high. Short launches in RPBE start each run, seed its spins, and print the charges of r²SCAN+rVV10's orbitals, which they then hold still. Their energies and forces, of which VASP can warn, aren't used. HSE06's exact exchange is on VASP's coarser grid (PRECFOCK = Fast), which by an estimate puts about 1% of such cases off by 0.02 to 0.05 eV, or over 10% of a small value.", "search": "Paths were searched with the potential PET-MAD (PET-MAD-S 1.6, learned from r²SCAN without spin), with D3(BJ) added. From 1 choice of reacting atoms it relaxed 112 poses with the bonds half made, tried to climb from 16 of them to saddles, and drove the bonds from 10 other starts, and found 9 paths, repeats included. 4 of the lowest paths were then tried in DFT. The record gives one that runs downhill from the gas if there is one, and otherwise the lowest, preferring those without side reactions. Each saddle has a negative curvature in DFT, and was followed down on both sides. A lower path, or another reaction altogether, may exist. Any barrier between the gas and the path's start wasn't searched for in DFT. Beside those counts, a second search from 40 new starts, with another learned potential, offered DFT no further path. The lowest product was sought from poses of the whole gas, and then by 188 relaxations in another learned potential, with the fragments set down at random sites or as in like cases' products. DFT relaxed 2 of the forms that those searches gave. The times that are listed leave out those searches' runs on the potentials.", "zero_point_terms": "They are harmonic, from the vibrations of 7 atoms at and around the reacting bonds, with all the others held. DFT's are from central differences of 0.03 Å, which soften the turning of an X–H, so that a free H₂'s or HF's reads up to about 200i cm⁻¹. "}, "known_errors": ["This sort of step hasn't been checked against measurements. Where 17 saddles from the same search were set against experiments, mostly for small molecules on silicon and metals, r²SCAN+rVV10's energy from the gas was off by 0.38 eV on average (70% of their mean size), and too low in 16. These checks, and any counts of repeated searches, are from calculations in our DFT code, another code. The quickest 26 of 28 steps that were searched afresh in both codes had the same sort of outcome, though in one a search found only a part of the path. Their r²SCAN+rVV10 barriers and other energies differed by a mean 0.018 eV (under 2%), and by at most 0.05 eV but for two reaction energies (0.13 and 0.28 eV), whose searches probably found different products. The other 2 weren't compared.", "In a random 44 steps with a whole barrier, a harder search from another seed moved that by a mean 0.04 eV (3%), and lowered no highest saddle by over 0.05 eV, but in two it found only a barrier 0.3 or 0.5 eV (5 or 48%) higher. Of eight with a partial or stray path, it lowered one by 1.05 eV (75% of those barriers' mean). Of 11 with no barrier, it gave a saddle in one. ", "Energies are electronic ones, extrapolated to no smearing, with no zero-point, thermal or entropy terms and no spin–orbit coupling. They hold for this slab and coverage, and the slab's size wasn't varied for this case.", "The usual search tries only some starts, at nearby pairs of sites, so for a dissociation it can miss a much easier route, such as an attack from another side or by a farther atom."], "doubts": ["Some of these results are doubtful; see the notes after them."], "reacting_bonds": {"mechanism_searched": "One Xe–F bond parts. The halves were drawn towards open atoms of the surface, but are free to end anywhere, or to part further.", "site_and_mechanism": "with only F drawn to C", "bonds_to_break": ["F146–Xe145"], "pairs_that_the_search_drew_together": ["C113–F146"]}, "outcome": "One saddle was found on the path. The lowest product found with no other bond of the gas parted is another form of F (on 1 C) + XeF (on 1 C).", "values": [{"quantity": "barrier", "definition": "The energy of the saddle less that of the adsorbed complex. The path itself starts 0.04 eV above the latter, and no barrier between those two was calculated.", "eV": {"r²SCAN+rVV10": 0.11, "HSE06-D3(BJ)": 0.27, "rev-vdW-DF2": 0.05, "RPBE": -0.05}, "agreement": "The slab's 3 methods with dispersion span 0.22 eV, or 200% of r²SCAN+rVV10's value. RPBE, without dispersion, has the opposite sign to r²SCAN+rVV10.", "zero_point_term_to_add_eV": {"r²SCAN+rVV10": -0.03}}, {"quantity": "saddle's energy from the gas", "definition": "The energy of the saddle less that of the reactants apart. It's negative where the saddle lies below the gas's level.", "eV": {"r²SCAN+rVV10": -0.27, "HSE06-D3(BJ)": -0.05, "rev-vdW-DF2": -0.28, "RPBE": 0.16}, "agreement": "The slab's 3 methods with dispersion agree on the sign, and span 0.23 eV, or 85% of r²SCAN+rVV10's value. RPBE, without dispersion, has the opposite sign to r²SCAN+rVV10.", "zero_point_term_to_add_eV": {"r²SCAN+rVV10": -0.01}}, {"quantity": "reverse barrier", "definition": "The energy of the saddle less that of the path's end.", "eV": {"r²SCAN+rVV10": 2.58, "HSE06-D3(BJ)": 2.76, "rev-vdW-DF2": 1.95, "RPBE": 1.77}, "agreement": "The slab's 3 methods with dispersion span 0.81 eV, or 31% of r²SCAN+rVV10's value.", "zero_point_term_to_add_eV": {"r²SCAN+rVV10": -0.08}}, {"quantity": "largest rise", "definition": "Each method's own largest rise from one state to a later one, between the reactants and the products, among the states that it calculated. In r²SCAN+rVV10 it's from the adsorbed complex to the saddle.", "eV": {"r²SCAN+rVV10": 0.11, "HSE06-D3(BJ)": 0.27, "rev-vdW-DF2": 0.05, "RPBE": 0.21}, "agreement": "The slab's 3 methods with dispersion span 0.22 eV, or 200% of r²SCAN+rVV10's value.", "zero_point_term_to_add_eV": {"r²SCAN+rVV10": -0.03}}, {"quantity": "adsorption energy", "definition": "The energy of the adsorbed complex less that of the reactants apart. It's negative where the gas binds, before it reacts. Only places near the reacting sites were searched.", "eV": {"r²SCAN+rVV10": -0.38, "HSE06-D3(BJ)": -0.32, "rev-vdW-DF2": -0.32, "RPBE": 0.21}, "agreement": "The slab's 3 methods with dispersion agree on the sign, and span 0.06 eV, or 16% of r²SCAN+rVV10's value. RPBE, without dispersion, has the opposite sign to r²SCAN+rVV10.", "zero_point_term_to_add_eV": {"r²SCAN+rVV10": 0.02}}, {"quantity": "reaction energy", "definition": "The energy of the path's end less that of the reactants apart. It's negative where the step releases energy. The product is the minimum in which this path ends, and may not be the lowest.", "eV": {"r²SCAN+rVV10": -2.84, "HSE06-D3(BJ)": -2.81, "rev-vdW-DF2": -2.23, "RPBE": -1.61}, "agreement": "The slab's 3 methods with dispersion agree on the sign, and span 0.61 eV, or 21% of r²SCAN+rVV10's value. RPBE, without dispersion, has the same sign as r²SCAN+rVV10.", "zero_point_term_to_add_eV": {"r²SCAN+rVV10": 0.07}}, {"quantity": "reaction energy to the lowest product found", "definition": "The energy of the same bond's splitting, to the lowest product of a separate search over sites and conformers, which a learned potential proposed and DFT relaxed. No path to that product was calculated. This case's series take this value. In it Xe145 is bonded to F147 and C116; F146 is bonded to C113.", "eV": {"r²SCAN+rVV10": -3.5, "HSE06-D3(BJ)": -3.57, "rev-vdW-DF2": -3.24, "RPBE": -2.49}, "agreement": "The slab's 3 methods with dispersion agree on the sign, and span 0.33 eV, or 9% of r²SCAN+rVV10's value. RPBE, without dispersion, has the same sign as r²SCAN+rVV10."}], "rate_constants": {"about": "log₁₀ of rates in s⁻¹ over one saddle at one site, by harmonic transition-state theory. Each takes its method's energies, and r²SCAN+rVV10's quantum vibrations of the atoms that the zero-point terms cover, with those under 50 cm⁻¹ raised to that. The spread is that of the methods with dispersion. It isn't the whole error, since tunnelling, other paths, anharmonic motion and the other atoms' entropy are left out. None is given where a barrier is too low for the theory, or from a molecule that the method binds by under 3kT. They haven't been checked against measurements, and aren't rates of growth or etching.", "tables": [{"of": "From the gas over the saddle. It's for a free site and an ideal gas at 1 Torr, and holds while adsorbed molecules mostly desorb again. None is given where they would mostly fill the site.", "rates": [{"celsius": 25, "log10_per_second": {"r²SCAN+rVV10": null, "HSE06-D3(BJ)": 2.9, "rev-vdW-DF2": null, "RPBE": -0.7}}, {"celsius": 250, "log10_per_second": {"r²SCAN+rVV10": null, "HSE06-D3(BJ)": 2.8, "rev-vdW-DF2": null, "RPBE": 0.8}}, {"celsius": 600, "log10_per_second": {"r²SCAN+rVV10": 4.3, "HSE06-D3(BJ)": 3.0, "rev-vdW-DF2": 4.3, "RPBE": 1.8}, "spread_in_decades": 1.3}]}, {"of": "From the adsorbed complex over the saddle. The molecule can desorb instead, so this doesn't rank gases by how readily they react.", "rates": [{"celsius": 25, "log10_per_second": {"r²SCAN+rVV10": 11.1, "HSE06-D3(BJ)": 8.5, "rev-vdW-DF2": null, "RPBE": null}}, {"celsius": 250, "log10_per_second": {"r²SCAN+rVV10": 11.9, "HSE06-D3(BJ)": 10.4, "rev-vdW-DF2": null, "RPBE": null}}, {"celsius": 600, "log10_per_second": {"r²SCAN+rVV10": 12.3, "HSE06-D3(BJ)": 11.4, "rev-vdW-DF2": null, "RPBE": null}}]}, {"of": "Backwards from the path's end over the saddle.", "rates": [{"celsius": 25, "log10_per_second": {"r²SCAN+rVV10": -28.8, "HSE06-D3(BJ)": -31.9, "rev-vdW-DF2": -18.2, "RPBE": -15.2}, "spread_in_decades": 13.7}, {"celsius": 250, "log10_per_second": {"r²SCAN+rVV10": -10.4, "HSE06-D3(BJ)": -12.1, "rev-vdW-DF2": -4.3, "RPBE": -2.6}, "spread_in_decades": 7.8}, {"celsius": 600, "log10_per_second": {"r²SCAN+rVV10": -0.5, "HSE06-D3(BJ)": -1.6, "rev-vdW-DF2": 3.1, "RPBE": 4.2}, "spread_in_decades": 4.7}]}]}, "notes": ["In the potential, 1 of the 9 paths that were found reached the product with no saddle.", "In rev-vdW-DF2 the atoms' moments differ much from r²SCAN+rVV10's in the surface before the step, the saddle, the path's end and the adsorbed complex.", "In RPBE the atoms' moments differ much from r²SCAN+rVV10's in the surface before the step, the saddle, the path's end and the adsorbed complex."], "states": {"about": "All of these are r²SCAN+rVV10's, unless a key names another method. An atom's number is its place in the cell, and a bonded neighbour is any atom within about 1.3 times the sum of the covalent radii, which at a saddle can be a mere contact. Energies count from the surface before the step, with any arriving gas far away. An imaginary wavenumber is from DFT's curvature along a direction that the optimiser's model gave, so its size is roughly a lower limit. An atom's moment is that within its Voronoi cell. A slab's gap and edges are those of the whole thin slab at its k-points, surface states and underside included, so they aren't the material's own. Those points omit Γ, so they can overstate even the slab's gap, and serve only to compare states. Where a molecule has no bound empty level, its LUMO is a state of its box. The dipole is the whole cell's, and is positive where its positive end is on top. Bader's charges are from VASP's smooth valence density, in basins that critic2 found, and in tests lay up to 0.23 e from those of our DFT code (about 6% of Si's, and 10% of H's). Bader's charges are left out where their basins were doubtful, and on a slab with covalent bonds between like atoms, where their signs can mislead. Hirshfeld's are on another scale, and are usually several times smaller. ", "in_order": [{"state": "the surface before the step", "is": "a minimum", "bonded_neighbours_Å": {"C113": "C116 1.39, C102 1.51, C98 1.51"}, "bader_charges_e": {"C113": -0.01}, "hirshfeld_charges_e": {"C113": -0.02}, "moments_muB": {"cell": 0.0, "C128": -0.36, "C125": 0.36, "C122": 0.35, "C127": -0.35}, "gap_eV": {"r²SCAN+rVV10": 1.83, "HSE06-D3(BJ)": 2.64}, "band_edges_from_the_vacuum_eV": {"r²SCAN+rVV10": {"highest_filled": -5.95, "lowest_empty": -4.12}, "HSE06-D3(BJ)": {"highest_filled": -6.36, "lowest_empty": -3.73}}, "dipole_e_Å": -1.47}, {"state": "the arriving gas", "is": "a molecule of XeF₂", "lengths_Å": {"F146–Xe145": 2.0}, "bonded_neighbours_Å": {"Xe145": "F147 2.00, F146 2.00", "F146": "Xe145 2.00"}, "bader_charges_e": {"Xe145": 1.2, "F146": -0.6}, "hirshfeld_charges_e": {"Xe145": 0.55, "F146": -0.28}, "homo_lumo_gap_eV": {"r²SCAN+rVV10": 4.63, "HSE06-D3(BJ)": 5.95}}, {"state": "the adsorbed complex", "is": "a minimum off the path, the lowest that was found with the gas whole, which may lie at another site", "energy_eV": -0.38, "lengths_Å": {"F146–Xe145": 2.02, "Xe145–C113": 3.52, "Xe145–C114": 3.54}, "bonded_neighbours_Å": {"C113": "C116 1.39, C98 1.50, C102 1.51", "C114": "C115 1.39, C99 1.51, C103 1.51", "Xe145": "F147 2.00, F146 2.02", "F146": "Xe145 2.02"}, "bader_charges_e": {"C113": 0.0, "C114": -0.07, "Xe145": 1.17, "F146": -0.61, "sum over the atoms from the gas": -0.03}, "hirshfeld_charges_e": {"C113": -0.03, "C114": -0.03, "Xe145": 0.56, "F146": -0.25}, "moments_muB": {"cell": 0.0, "C121": -0.36, "C124": 0.36, "C128": 0.36, "C125": -0.36}, "gap_eV": {"r²SCAN+rVV10": 1.58, "HSE06-D3(BJ)": 2.39}, "dipole_e_Å": -1.44}, {"state": "the path's start", "is": "a minimum", "energy_eV": -0.34, "lengths_Å": {"F146–Xe145": 2.03, "C113–F146": 2.67}}, {"state": "the saddle", "is": "a saddle", "energy_eV": -0.27, "lengths_Å": {"F146–Xe145": 2.15, "C113–F146": 2.07}, "imaginary_wavenumber_per_cm": 307, "bonded_neighbours_Å": {"C113": "C116 1.42, C102 1.50, C98 1.50", "Xe145": "F147 2.05, F146 2.15", "F146": "Xe145 2.15"}, "bader_charges_e": {"C113": 0.05, "Xe145": 0.99, "F146": -0.6, "sum over the atoms from the gas": -0.18}, "hirshfeld_charges_e": {"C113": 0.03, "Xe145": 0.49, "F146": -0.24}, "moments_muB": {"cell": 0.0, "C116": 0.45, "C126": -0.35, "C123": 0.35, "C121": -0.35}, "gap_eV": {"r²SCAN+rVV10": 1.15, "HSE06-D3(BJ)": 1.65}, "dipole_e_Å": -1.68}, {"state": "the path's end", "is": "a minimum", "energy_eV": -2.84, "lengths_Å": {"F146–Xe145": 3.02, "C113–F146": 1.38}, "bonded_neighbours_Å": {"C113": "F146 1.38, C102 1.52, C98 1.54, C116 1.58", "Xe145": "F147 2.10, C125 2.32", "F146": "C113 1.38"}, "bader_charges_e": {"C113": 0.61, "Xe145": 0.76, "F146": -0.67, "sum over the atoms from the gas": -0.56}, "hirshfeld_charges_e": {"C113": 0.09, "Xe145": 0.45, "F146": -0.1}, "moments_muB": {"cell": 0.0, "C116": -0.75, "C128": 0.74, "C114": -0.38, "C115": 0.38}, "gap_eV": {"r²SCAN+rVV10": 1.9, "HSE06-D3(BJ)": 2.63}, "dipole_e_Å": -2.11, "other_bonds_since_the_reactants": "C125–Xe145 formed"}]}, "structures": {"about": "Positions in Å of the reacting groups and the atoms that hold them, with the vacuum along +z. The minima and saddles are r²SCAN+rVV10's. The slab is periodic in its plane, so two bonded atoms may be printed a cell apart.", "the path's start": "C98 6.29 8.74 12.35; C102 8.80 8.74 12.35; C113 7.55 8.26 13.02; C116 7.55 6.87 13.02; C125 5.03 8.27 13.03; Xe145 7.57 11.36 16.52; F146 7.74 10.04 14.99; F147 7.39 12.64 18.05", "the saddle": "C98 6.29 8.74 12.34; C102 8.80 8.74 12.34; C113 7.55 8.28 13.02; C116 7.55 6.86 13.03; C125 5.04 8.26 13.03; Xe145 7.49 10.66 16.50; F146 7.53 9.39 14.77; F147 7.45 11.86 18.16", "the path's end": "C98 6.29 8.75 12.35; C102 8.80 8.74 12.33; C113 7.55 8.36 13.12; C116 7.54 6.78 13.04; C125 5.03 8.35 13.13; Xe145 4.73 9.20 15.26; F146 7.61 8.87 14.40; F147 4.31 10.04 17.14"}, "notes_on_the_results": {"doubts": ["In r²SCAN+rVV10 this slab is slightly lower with weak magnetic moments, which may be an artefact of the functional.", "The single point of the lowest product has a force of 0.14 eV/Å, where the run that made its structure had 0.02."]}, "run_times": ["search for the step's paths with the learned potential PET-MAD and D3(BJ) (147 atoms): 3,016 s on 16 vCPUs (AMD EPYC).", "starts for a second search with the learned potential PET-MAD and D3(BJ) (147 atoms): 372 s on 8 vCPUs (AMD EPYC).", "searches for saddles and their ends with a learned potential, and not DFT (147 atoms): 158 s on one shared H100.", "r²SCAN+rVV10 relaxation in VASP, with the learned potential PET-MAD choosing the steps, 7 runs (144 to 147 atoms): 421 to 5,189 s each on 32 vCPUs (AMD EPYC, Intel Xeon).", "r²SCAN+rVV10 single point in VASP, after a rough start in RPBE, 10 runs (144 to 147 atoms): 1,417 to 6,597 s each on 32 vCPUs (AMD EPYC, Intel Xeon).", "r²SCAN+rVV10 relaxation of a molecule in VASP, with the learned potential PET-MAD choosing the steps (3 atoms): 250 s on 8 vCPUs (AMD EPYC).", "r²SCAN+rVV10 single point of a molecule in VASP, after a rough start in RPBE (3 atoms): 128 s on 8 vCPUs (AMD EPYC).", "r²SCAN+rVV10 search for saddles and their ends in VASP, with the learned potential PET-MAD choosing the steps (147 atoms): 52,268 s on 32 vCPUs (AMD EPYC).", "rev-vdW-DF2 single point in VASP, after a rough start in RPBE, 5 runs (144 to 147 atoms): 725 to 1,785 s each on 32 vCPUs (AMD EPYC, Intel Xeon).", "RPBE single point in VASP, after a rough start in RPBE, 5 runs (144 to 147 atoms): 451 to 1,334 s each on 32 vCPUs (AMD EPYC, Intel Xeon).", "HSE06-D3(BJ) single point in VASP, after a rough start in RPBE, 5 runs (144 to 147 atoms): 6,889 to 9,799 s each on 32 vCPUs (AMD EPYC, Intel Xeon).", "rev-vdW-DF2 single point of a molecule in VASP, after a rough start in RPBE (3 atoms): 49 s on 8 vCPUs (AMD EPYC).", "RPBE single point of a molecule in VASP, after a rough start in RPBE (3 atoms): 28 s on 8 vCPUs (AMD EPYC).", "HSE06-D3(BJ) single point of a molecule in VASP, after a rough start in RPBE (3 atoms): 43 s on 8 vCPUs (AMD EPYC).", "r²SCAN+rVV10 force constants by finite differences in VASP, 4 runs (144 to 147 atoms): 6,154 to 11,485 s each on 32 vCPUs (AMD EPYC).", "r²SCAN+rVV10 force constants by finite differences in VASP (3 atoms): 507 s on 8 vCPUs (AMD EPYC)."]}